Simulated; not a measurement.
{"formula": "EuNi2Sb2", "space_group": "I4/mmm", "property": "magnetic ordering temperature, exchange couplings and magnons", "method": {"name": "r²SCAN+U (U = 5.4 eV on Eu) linear response, with a classical Monte Carlo", "program": "The DFT code and UppASD 6.0.2"}, "notes": ["These values belong to the calculated collinear order, which may well not be the real one, and another order would have others.", "The spins are turned slightly, with all the electrons free to relax, and the energy is mapped on E = −Σ J e·e over pairs of unit vectors, so a positive J favours parallel spins.", "The model leaves out anisotropy, which can hold a collinear order against a small gain.", "The Curie–Weiss temperature is much rougher than an ordering temperature, and can have the wrong sign where couplings compete.", "A coupling's neighbours are the number of such pairs that an atom of its first site has, on average.", "The values leave out spin–orbit coupling.", "The remaining notes are on the crystal's structure and ground state.", "A real form can lie above another if it is made at high pressure or temperature. DFT can also misrank two forms, as r²SCAN puts rutile above anatase, and hcp Co above bcc.", "r²SCAN puts Eu's filled 4f levels too high, which narrows the gap of a compound of divalent Eu or closes it, and its volume can be 5% too small.", "r²SCAN can choose the wrong magnetic order in a metal."], "caution": "Some of these results are doubtful; see the notes after them.", "structure": {"cell": {"a": 4.378, "c": 10.713}, "sites": [["Eu", "2a", 0, 0, 0], ["Ni", "4d", 0, 0.5, 0.25], ["Sb", "4e", 0, 0, 0.3621]], "relaxed_in": "r²SCAN", "starting_structure": "a calculated one from the Materials Project"}, "values": {"neel_temperature_K": null, "mean_field_temperature_K": null, "curie_weiss_temperature_K": -19, "model_keeps_the_order": false, "magnon_bandwidth_meV": null, "mean_spins_with_what_they_induce_μB": {"Eu": 7.08}, "chief_couplings": [{"pair": "Eu–Eu", "distance_Å": 4.38, "neighbours": 4, "spins": "parallel", "J_meV": -0.26}, {"pair": "Eu–Eu", "distance_Å": 6.19, "neighbours": 8, "spins": "opposed", "J_meV": -0.19}, {"pair": "Eu–Eu", "distance_Å": 6.19, "neighbours": 4, "spins": "parallel", "J_meV": 0.12}, {"pair": "Eu–Eu", "distance_Å": 8.75, "neighbours": 20, "spins": "80% opposed", "J_meV": -0.09}, {"pair": "Eu–Eu", "distance_Å": 9.79, "neighbours": 8, "spins": "parallel", "J_meV": -0.03}, {"pair": "Eu–Eu", "distance_Å": 11.57, "neighbours": 8, "spins": "parallel", "J_meV": -0.04}, {"pair": "Eu–Eu", "distance_Å": 12.38, "neighbours": 28, "spins": "57% opposed", "J_meV": -0.02}]}, "ground_state": {"method": "r²SCAN", "program": "dft", "energy_above_hull_meV_per_atom": 24, "magnetic_order": "antiferromagnetic"}, "notes_on_the_results": {"notes": ["Europium's couplings are weak, so they can be sensitive to the PAW data, to the U, and to the orbitals on which that acts, which here are orthogonalised pseudo-atomic ones.", "In this calculation it is a metal.", "All of one atom's couplings add up to: Eu +1.04 meV. In such a sum each counts as positive where it favours this order. The model fades them out between 12 and 24 Å, and each sum is of the faded ones, though the chief couplings are given whole. In the model, parallel spins lie 3.0 meV per spin above this order, with the structure held.", "Cooled in UppASD, the model ends in another collinear order, 0.27 meV per spin below this order. That gain is 34.5% of the cooled state's energy. In that state the Eu–Eu pairs at 4.38 Å that are parallel in this order have a mean cosine of −1.00, and the Eu–Eu pairs at 6.19 Å that are opposed in this order have a mean cosine of 0.00.", "In a classical Monte Carlo (UppASD) the cooled state orders at 4.1 K, against 6.1 K in mean field. Since that state isn't the collinear order that was calculated, neither of its temperatures is given as a value. Couplings from small turns may not hold so far from the calculated order, so they suggest only that turning some spins would lower it. The order's stiffness depends on distant couplings, which fade out of the model between 12 and 24 Å, so the Monte Carlo's figure is rough.", "The response is on a k-mesh of 432 points, with a smearing of 0.1 eV.", "A metal's distant couplings converge slowly. In our test on 142 metals of up to 16 atoms, by the force theorem, a k-mesh 1.5 times as fine, with the couplings faded out by 36 Å, changed the mean-field temperature by a median 1%. It changed those stiffnesses and magnon speeds that we would give as values by a median 3%, and one in ten by over 14%, and it reversed the order's stability against small turns in 9 of the metals.", "The remaining notes are on the crystal's structure and ground state.", "The crystal lies 24 meV per atom above another structure of this formula, one built by analogy with a form of PrNi₂Sb₂, in space group P4/nmm.", "Spin–orbit coupling takes the ground state's density of states at the Fermi level from 0.56 to 0.68 per eV per atom."]}, "run_times": {"this_property": ["r²SCAN+U single point (10 atoms, 72 k-points, spin-polarised, light settings): 13 s on 4 vCPUs (AMD EPYC).", "r²SCAN+U single point with exchange couplings (10 atoms, 432 k-points, spin-polarised): 20 min on 16 vCPUs (Intel Xeon).", "UppASD, classical Heisenberg Monte Carlo temperature scan with the model's ground state (2 spins and 556 couplings per cell, supercells of some thousands of spins): 6.4 min on 2 vCPUs (Intel Xeon).", "Together these used 5.5 vCPU-hours."]}}